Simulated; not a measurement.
{"material": "amorphous SiO₂/largely crystalline HfO₂ with an oxide layer of 50% Eu and 50% Nb", "family": "dipole layers between amorphous silica and largely crystalline hafnia", "design": {"dopant": "Eu", "codopant": "Nb", "share": 50}, "added_cations_1e14_per_cm2": {"Eu": 3.63, "Nb": 3.63}, "method": "Learned potentials made this structure. NEP89 quenched the two films, and PET-MAD relaxed them, and then, with every mass set to 25 u, melted the middle of the stack at 5000 K, held it at 3200 K for 4.5 ps, cooled it to 1400 K in 9 ps and then to 100 K, and relaxed it. r²SCAN in VASP at 420 eV (PAW, Γ point, dipole correction) then relaxed it for up to 12 steps, towards 0.12 eV/Å. Atoms tagged 0 stayed where the potentials put them, and those tagged 2 moved as one body. A threshold shift is the vacuum step of a blank, which is the same stack with a layer of HfO₂, less this stack's. The learned potential is poor for open 4f shells, so it melted Y in place of Eu, and only the DFT relaxation tells the two apart. There Eu is trivalent, with its 4f electrons held in the core, so their levels are left out of the gap. Our DFT code has no PAW file of Eu, Gd or Yb with 4f in the core, so VASP calculated these cells. The undoped ones are our DFT code's.", "check_against_measurements": "This method missed its check: for six elements, differences between mean shifts were 0.32 V off, where 0.25 was allowed and predicting no change gives 0.44. That supports a large change's direction, and not its size. The other quantities are unchecked. No measured shift was compared for Eu. No measured shift was compared for Nb.", "limits": "There is no silicon channel, gate metal or fixed charge, and the layer was put at the interface by hand. The potentials have no explicit long-range electrostatics. PET-MAD's energies favour large dipoles more than r²SCAN's do, so it probably exaggerates differences between layers. The slab's free faces can set its gap. The melt's height is fixed by an assumed volume for each oxide, which the added thickness mostly repeats.", "note": "This is one small glass. Its step scatters from glass to glass by 0.6 to 1.2 V, depending on the layer, so only the mean of many is a prediction. A state's shares are of its weight inside VASP's PAW spheres, and another division would give other shares.", "zero_of_the_shifts": "The blank only adds HfO₂ to HfO₂, which should shift nothing, yet its vacuum step lies 0.26 ± 0.05 V from that of the stack with no layer, for an unknown cause. So the zero of these shifts is unsure by about that much, and those from the blank were mostly more negative than the measured ones. This layer's mean shift is negative from the blank and positive from the stack with no layer, so the calculation doesn't show which way it moves a threshold.", "threshold_shift_of_all_cells_V": {"mean": -0.213, "standard_error": 0.067, "cells": 127, "mean_from_the_stack_with_no_layer": 0.052}, "r2SCAN": {"vacuum_step_hafnia_less_silica_eV": -0.29, "slab_gap_eV": 2.621, "highest_filled_state_shares": {"O": 0.94, "Si": 0.0, "Hf": 0.06, "Eu": 0.0, "Nb": 0.0}, "lowest_empty_state_shares": {"O": 0.17, "Si": 0.0, "Hf": 0.06, "Eu": 0.01, "Nb": 0.75}, "threshold_shift_V": -1.638, "largest_force_left_eV_per_angstrom": 0.074, "dopants": {"Eu": {"effective_coordination_number": 5.53, "oxygen_bond_angstrom": 2.3, "share_of_its_oxygens_on_Si": 0.56, "share_of_its_oxygens_on_Hf": 0.33}, "Nb": {"effective_coordination_number": 4.16, "oxygen_bond_angstrom": 1.912, "share_of_its_oxygens_on_Si": 0.24, "share_of_its_oxygens_on_Hf": 0.53}}, "Si_O_Si_bridges": 42, "oxygens_on_one_Si": 12, "O_O_bonds": 0}, "structure_from_the_learned_potentials": {"cell_angstrom": [10.5, 10.5, 30.0], "elements": "O O O O Si O O Si Si Si O O Si O O O O Si Si O O O O O Si Si O Si O O O O O Si Si Si O Si Si Si Si O O O O O O Si O O O O O O O O O O Si Si Si O O Si O O Si O O O Si O O O O O Hf O O Hf O O O O Hf O O O O O O O Hf O Hf O Hf O O Hf O O Hf Hf Hf Hf O Hf Hf O O Hf O O Hf O O O O O O Hf Hf O Hf O O O O O Hf Hf Hf O O Hf O Hf O O Hf O O O O O Eu O O Nb Eu Nb O O Eu Eu O O O O O O O O Nb O Nb O", "tags": "101101000001100010010001011001010111111110001101100101011110111010010001211112222122122111112211122211121112211212122121211121121212222212211222111111111111111111111111", "positions_angstrom": [[2.774, 7.214, 10.082], [8.428, 9.501, 7.626], [1.254, 2.536, 9.818], [3.262, 7.277, 14.992], [6.46, 1.243, 6.149], [7.465, 7.027, 12.318], [7.334, 5.438, 5.866], [0.918, 10.482, 6.663], [5.293, 10.36, 8.394], [8.407, 6.592, 6.324], [3.147, 2.494, 6.232], [5.262, 3.733, 12.939], [6.548, 7.998, 11.376], [2.041, 4.934, 6.202], [6.105, 4.55, 8.116], [6.341, 0.931, 7.742], [5.183, 10.388, 9.996], [0.314, 2.493, 8.476], [7.405, 8.448, 8.321], [2.069, 9.926, 10.294], [0.814, 1.424, 7.386], [8.409, 8.034, 5.494], [5.873, 8.886, 7.932], [4.569, 5.294, 10.234], [0.693, 5.272, 7.07], [6.268, 0.266, 11.152], [5.685, 1.372, 12.138], [3.574, 0.929, 6.277], [9.287, 2.164, 8.869], [5.461, 2.983, 10.145], [3.861, 0.274, 7.753], [1.372, 1.1, 12.122], [2.281, 0.068, 5.765], [0.696, 9.547, 9.484], [0.619, 7.33, 16.414], [1.338, 5.318, 12.236], [2.882, 5.869, 12.279], [1.248, 6.784, 9.75], [9.047, 1.328, 10.258], [7.317, 6.281, 13.798], [2.052, 10.13, 11.91], [7.872, 6.982, 7.816], [10.147, 10.115, 5.715], [5.003, 0.852, 5.479], [6.59, 9.462, 12.064], [0.258, 8.051, 9.969], [0.218, 3.897, 7.735], [4.957, 2.77, 11.723], [1.247, 8.962, 12.694], [9.927, 5.966, 6.299], [1.153, 6.205, 8.298], [5.02, 7.461, 11.461], [7.592, 0.254, 5.489], [1.413, 5.866, 16.363], [3.555, 4.084, 8.243], [7.576, 0.7, 10.331], [3.402, 10.012, 12.824], [3.372, 2.583, 11.409], [1.794, 2.45, 11.344], [6.264, 4.364, 6.484], [3.83, 6.449, 11.045], [10.059, 0.038, 10.05], [0.774, 5.612, 10.742], [4.898, 4.13, 9.156], [9.295, 2.249, 11.547], [6.743, 2.852, 6.034], [3.355, 4.049, 6.617], [8.327, 7.199, 14.688], [0.94, 9.397, 7.867], [4.732, 4.597, 5.929], [8.635, 9.6, 6.016], [7.304, 8.193, 9.947], [4.528, 9.532, 22.706], [5.321, 7.391, 17.076], [7.154, 10.171, 15.99], [7.631, 4.236, 20.461], [9.837, 1.176, 19.176], [7.297, 0.786, 24.465], [1.999, 9.53, 22.499], [0.757, 2.532, 24.088], [7.296, 7.788, 24.477], [9.406, 10.038, 14.251], [7.296, 4.281, 24.471], [4.853, 4.286, 24.514], [2.105, 2.431, 20.363], [4.853, 7.78, 24.516], [4.532, 2.534, 22.7], [8.568, 7.765, 20.826], [8.167, 6.151, 18.871], [8.017, 2.194, 18.718], [3.136, 6.088, 18.095], [9.866, 0.678, 17.088], [6.002, 2.533, 24.094], [9.775, 9.532, 22.708], [4.352, 2.918, 17.566], [3.518, 9.399, 18.383], [6.794, 2.236, 20.449], [4.855, 0.785, 24.516], [7.248, 6.041, 22.516], [6.0, 9.532, 24.097], [8.042, 8.609, 18.318], [5.967, 10.112, 18.647], [8.253, 4.169, 18.353], [0.751, 6.033, 24.09], [5.32, 0.029, 16.828], [1.988, 10.27, 17.551], [0.777, 6.03, 19.356], [3.414, 7.782, 22.985], [5.996, 6.033, 24.097], [3.057, 4.212, 20.867], [5.299, 2.818, 19.231], [8.661, 7.784, 22.999], [1.224, 3.657, 12.332], [7.246, 9.534, 22.512], [6.929, 6.312, 20.478], [4.53, 6.034, 22.697], [10.109, 4.286, 24.518], [8.455, 2.292, 14.797], [2.05, 7.786, 24.463], [2.417, 3.495, 18.393], [9.777, 6.036, 22.704], [3.343, 6.068, 20.11], [7.476, 9.56, 20.149], [9.696, 6.888, 17.032], [3.416, 4.284, 22.982], [3.279, 0.799, 20.825], [5.205, 5.7, 19.814], [2.003, 2.535, 22.499], [8.456, 0.881, 20.804], [2.05, 4.279, 24.456], [4.44, 9.655, 20.166], [3.418, 0.783, 22.982], [8.664, 4.285, 22.997], [10.11, 0.784, 24.517], [9.779, 2.536, 22.704], [0.755, 9.53, 24.089], [6.012, 8.201, 20.466], [8.667, 0.784, 22.994], [2.05, 0.78, 24.453], [5.73, 2.023, 16.369], [9.722, 7.817, 19.004], [2.0, 6.039, 22.504], [10.108, 7.781, 24.521], [7.252, 2.538, 22.51], [5.938, 0.474, 20.852], [9.902, 9.704, 19.602], [7.466, 7.038, 16.748], [0.176, 5.751, 13.247], [0.798, 7.997, 14.989], [2.748, 9.126, 14.453], [9.523, 3.471, 13.229], [8.728, 0.565, 15.568], [10.107, 3.946, 17.63], [1.82, 10.31, 15.496], [6.277, 3.727, 14.889], [9.886, 8.034, 13.358], [5.993, 6.106, 14.7], [1.015, 8.384, 17.62], [4.316, 9.591, 15.348], [3.416, 7.901, 20.833], [4.376, 4.455, 16.184], [7.874, 4.768, 13.587], [1.387, 0.996, 18.928], [0.175, 2.735, 20.172], [4.048, 6.341, 16.388], [3.522, 1.167, 17.21], [1.169, 4.878, 17.992], [7.229, 4.692, 16.804]]}, "structure_after_r2SCAN": {"cell_angstrom": [10.5, 10.5, 30.0], "elements": "O O O O Si O O Si Si Si O O Si O O O O Si Si O O O O O Si Si O Si O O O O O Si Si Si O Si Si Si Si O O O O O O Si O O O O O O O O O O Si Si Si O O Si O O Si O O O Si O O O O O Hf O O Hf O O O O Hf O O O O O O O Hf O Hf O Hf O O Hf O O Hf Hf Hf Hf O Hf Hf O O Hf O O Hf O O O O O O Hf Hf O Hf O O O O O Hf Hf Hf O O Hf O Hf O O Hf O O O O O Eu O O Nb Eu Nb O O Eu Eu O O O O O O O O Nb O Nb O", "tags": "101101000001100010010001011001010111111110001101100101011110111010010001211112222122122111112211122211121112211212122121211121121212222212211222111111111111111111111111", "positions_angstrom": [[2.781, 7.213, 10.046], [8.428, 9.501, 7.626], [1.272, 2.528, 9.798], [3.365, 7.232, 14.839], [6.46, 1.243, 6.149], [7.408, 6.951, 12.265], [7.334, 5.438, 5.866], [0.918, 10.482, 6.663], [5.293, 10.36, 8.394], [8.407, 6.592, 6.324], [3.147, 2.494, 6.232], [5.215, 3.757, 12.869], [6.548, 7.988, 11.359], [2.041, 4.934, 6.202], [6.105, 4.55, 8.116], [6.341, 0.931, 7.742], [5.201, 10.398, 9.999], [0.314, 2.493, 8.476], [7.405, 8.448, 8.321], [2.104, 9.95, 10.231], [0.814, 1.424, 7.386], [8.409, 8.034, 5.494], [5.873, 8.886, 7.932], [4.605, 5.317, 10.207], [0.693, 5.272, 7.07], [6.294, 0.254, 11.158], [5.76, 1.388, 12.144], [3.574, 0.929, 6.277], [9.287, 2.164, 8.869], [5.468, 2.972, 10.116], [3.861, 0.274, 7.753], [1.38, 1.069, 12.106], [2.281, 0.068, 5.765], [0.711, 9.55, 9.477], [0.769, 7.274, 16.328], [1.397, 5.285, 12.234], [2.927, 5.855, 12.233], [1.249, 6.784, 9.752], [9.061, 1.32, 10.254], [7.316, 6.188, 13.737], [2.119, 10.128, 11.851], [7.872, 6.982, 7.816], [10.147, 10.115, 5.715], [5.003, 0.852, 5.479], [6.62, 9.445, 12.059], [0.269, 8.058, 9.976], [0.218, 3.897, 7.735], [4.972, 2.746, 11.689], [1.342, 8.93, 12.605], [9.927, 5.966, 6.299], [1.153, 6.205, 8.298], [5.001, 7.516, 11.412], [7.592, 0.254, 5.489], [1.597, 5.829, 16.25], [3.555, 4.084, 8.243], [7.598, 0.683, 10.33], [3.488, 10.041, 12.723], [3.411, 2.451, 11.344], [1.83, 2.404, 11.314], [6.264, 4.364, 6.484], [3.85, 6.465, 11.009], [10.07, 0.033, 10.032], [0.776, 5.638, 10.773], [4.898, 4.13, 9.156], [9.343, 2.225, 11.543], [6.743, 2.852, 6.034], [3.355, 4.049, 6.617], [8.358, 7.093, 14.594], [0.94, 9.397, 7.867], [4.732, 4.597, 5.929], [8.635, 9.6, 6.016], [7.323, 8.2, 9.94], [4.609, 9.397, 22.578], [5.332, 7.34, 16.981], [7.185, 9.918, 15.989], [7.748, 4.107, 20.358], [9.933, 1.044, 19.098], [7.378, 0.651, 24.338], [2.08, 9.396, 22.372], [0.838, 2.398, 23.96], [7.377, 7.653, 24.35], [9.444, 9.962, 14.207], [7.377, 4.146, 24.344], [4.934, 4.152, 24.386], [2.206, 2.305, 20.256], [4.934, 7.646, 24.389], [4.613, 2.4, 22.573], [8.691, 7.621, 20.733], [8.343, 6.021, 18.779], [8.143, 2.095, 18.63], [3.28, 5.896, 18.013], [9.914, 0.566, 17.034], [6.083, 2.398, 23.967], [9.856, 9.397, 22.581], [4.458, 2.809, 17.503], [3.741, 9.356, 18.25], [6.9, 2.103, 20.338], [4.936, 0.65, 24.389], [7.329, 5.906, 22.389], [6.081, 9.397, 23.97], [8.17, 8.479, 18.279], [6.146, 10.016, 18.624], [8.391, 4.055, 18.257], [0.832, 5.898, 23.963], [5.367, -0.123, 16.851], [2.136, 10.183, 17.481], [0.881, 5.93, 19.268], [3.495, 7.648, 22.858], [6.077, 5.899, 23.97], [3.168, 4.08, 20.75], [5.392, 2.693, 19.17], [8.742, 7.65, 22.871], [1.324, 3.631, 12.291], [7.327, 9.399, 22.385], [7.074, 6.177, 20.368], [4.612, 5.9, 22.57], [10.19, 4.152, 24.391], [8.42, 2.176, 14.781], [2.131, 7.651, 24.336], [2.52, 3.333, 18.299], [9.858, 5.901, 22.577], [3.516, 5.929, 20.012], [7.597, 9.42, 20.086], [9.841, 6.851, 16.933], [3.498, 4.149, 22.855], [3.381, 0.667, 20.707], [5.365, 5.576, 19.686], [2.084, 2.4, 22.372], [8.556, 0.754, 20.697], [2.131, 4.145, 24.329], [4.584, 9.54, 20.107], [3.5, 0.648, 22.855], [8.746, 4.15, 22.87], [10.191, 0.649, 24.389], [9.86, 2.402, 22.577], [0.836, 9.396, 23.962], [6.141, 8.056, 20.375], [8.748, 0.649, 22.867], [2.131, 0.646, 24.326], [5.844, 1.844, 16.373], [9.864, 7.697, 18.94], [2.082, 5.904, 22.376], [10.189, 7.646, 24.394], [7.333, 2.404, 22.383], [6.04, 0.359, 20.801], [10.013, 9.572, 19.527], [7.536, 6.981, 16.701], [0.275, 5.681, 13.298], [0.889, 7.968, 14.905], [2.825, 9.103, 14.37], [9.619, 3.4, 13.3], [8.71, 0.431, 15.563], [10.21, 3.895, 17.44], [1.884, 10.291, 15.442], [6.328, 3.539, 14.825], [9.933, 7.969, 13.252], [6.0, 6.007, 14.66], [1.209, 8.298, 17.542], [4.403, 9.554, 15.277], [3.539, 7.773, 20.702], [4.451, 4.277, 16.08], [7.901, 4.69, 13.496], [1.47, 0.825, 18.874], [0.282, 2.638, 20.021], [4.146, 6.214, 16.208], [3.604, 1.085, 17.139], [1.313, 4.779, 17.891], [7.32, 4.572, 16.743]]}, "run_times": ["melt and quench of 2 cells with the learned potential PET-MAD, 64 runs (168 atoms): 2,501 to 6,194 s each on 4 vCPUs (AMD EPYC, Intel Xeon).", "r²SCAN relaxation in VASP, 128 runs (168 atoms): 1,434 to 18,487 s each on 16 vCPUs (AMD EPYC, Intel Xeon).", "HSE06 single point in VASP, 4 runs (168 atoms): 1,682 to 2,807 s each on 16 vCPUs (AMD EPYC, Intel Xeon)."]}